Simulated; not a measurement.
{"formula": "Hf2Ta3Ir", "space_group": "P6_3/mmc", "property": "Mössbauer parameters", "of": {"nucleus": "193Ir"}, "method": {"name": "r²SCAN", "program": "dft", "known_error": "These runs use's own PAW data, which differ from the ground state's."}, "notes": ["Spin–orbit coupling is left out, which can move the gradients at and beside Hf, Ta and Ir. In our tests it moved some heavy elements' by next to nothing, and Bi's in Bi₂Se₃ by over half."], "values": {"sites": {"Ir": {"isomer_shift_mm_per_s": 1.86, "quadrupole_splitting_mm_per_s": -1.44, "Vzz_1e21_V_per_m2": -9.34, "asymmetry": 0, "Vzz_axis": "along c"}}}, "structure": {"cell": {"a": 5.529, "c": 8.601}, "sites": [["Hf", "4f", "1/3", "2/3", 0.0594], ["Ta", "6h", 0.831, 0.662, 0.25], ["Ir", "2a", 0, 0, 0]], "relaxed_in": "r²SCAN", "starting_structure": "a guess, made by putting other elements into another crystal's structure, and relaxing or resizing it with learned potentials"}, "ground_state": {"method": "r²SCAN", "program": "dft", "energy_above_hull_meV_per_atom": 0, "magnetic_order": "none"}, "notes_on_the_results": {"notes": ["The parameters are for atoms at rest. Velocities are for the γ ray of 73 keV. The splitting has the sign of eQVzz, for the ground level's tabulated quadrupole moment Q of +751 mb (Stone, IAEA, INDC(NDS)-0833, 2021).", "By Löwdin's projections in the DFT code, Ir's d orbitals hold 7.84 electrons, and dxy + dx²−y² − (dxz + dyz)/2 − dz² is −0.01, with z along the axis of Vzz. These counts move charge from anions to cations, so they compare only between sites with like neighbours, and to about 0.03 electron. A positive imbalance makes Vzz more positive, but uneven p orbitals, which aren't counted, often outweigh it.", "The isomer shift is against Ir metal, from the density at the nucleus by a straight line that is fitted to the measured shifts of 7 sites. So few sites make the known error itself unsure, and five of them are complex ions, which we calculated in salts of our own choice."]}, "run_times": {"this_property": ["r²SCAN single point with electric field gradients (12 atoms, 1,152 k-points): 2.9 min on 4 vCPUs (Intel Xeon).", "r²SCAN single point with electric field gradients on a coarser k-mesh as a check (12 atoms, 486 k-points): 2.2 min on 4 vCPUs (Intel Xeon).", "r²SCAN single point (12 atoms, 486 k-points): 33 s on 4 vCPUs (AMD EPYC).", "Together these used 23 vCPU-minutes."]}}